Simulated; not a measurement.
{"material": "Sb(0001) on NiSi₂(110) (fluorite structure)", "family": "metal films on silicides and a germanide", "design": {"metal": "Sb(0001)", "substrate": "NiSi2(110)"}, "interface": "Sb(0001) on NiSi₂(110) (fluorite structure)", "metal_structure": "α-arsenic", "model": "A clean film on a clean face, at 0 K. It is strained to a common cell with at least six of its atoms to a layer, and never to a smaller one or a multiple of that, even where the two lattices match, so it usually meets the face at many different sites. The work of adhesion is the work to part them, or twice the metal's surface energy if that is less. The contact angle follows from it by the Young–Dupré equation.", "method": "r²SCAN+rVV10 with PAW at 450 eV, in the DFT code. The learned potential PET-MAD searched for the face's reconstruction and the film's placing, and DFT relaxed the lowest that it found, with the ceramic's lower half held and the film's outer layers rigid. There is no dipole correction. Each material's crystal and surface energy, and an insulator's band edges, were calculated once beforehand, and aren't among this design's timed runs.", "check_against_measurements": {"summary": "No measurement of wetting was found for these crystals, so the values are unchecked. On insulating oxides and halides, the same method's changes were 0.73 J/m² off, against 0.84 for predicting none.", "properties": {}}, "known_limit": "The work to part is the strained film's, while the metal's surface energy is the unstrained one. The contact angle, the cap on the work of adhesion and any interface energy therefore mix the two, and may be biased where the strain changes the film's area by over 5%, as it does in this cell. The size of that bias wasn't calculated.", "work_of_adhesion_J_per_m2": 0.6, "work_to_part_J_per_m2": 0.83, "work_to_part_before_sides_relax_J_per_m2": 0.9, "work_to_part_by_PET_MAD_J_per_m2": 0.44, "given_back_as_sides_relax_J_per_m2": {"film": 0.05, "ceramic": 0.03}, "contact_angle_degrees": 0, "metal_surface_energy_J_per_m2": 0.3, "ceramic_surface_energy_mean_of_both_faces_J_per_m2": 1.48, "first_layer_above_highest_ceramic_atom_angstrom": 2.37, "first_layer_to_nearest_ceramic_atom": {"Sb–Ni": {"least_angstrom": 2.54, "mean_angstrom": 2.82, "film_atoms": 8, "film_atoms_near_the_least": 6, "near_means_within_angstrom": 0.35}, "Sb–Si": {"least_angstrom": 2.97, "mean_angstrom": 3.14, "film_atoms": 8, "film_atoms_near_the_least": 6, "near_means_within_angstrom": 0.35}}, "in_the_top_angstrom_of_a_cell_of_the_bare_face": "2 Si and 1 Ni", "area_angstrom2": 122.6, "film_principal_strains": [0.0143, -0.0683], "angle_as_laid_between_film_shortest_in_plane_bond_and_face_shortest_repeat_degrees": 27.9, "k_mesh": [4, 2, 1], "crystals": ["NiSi₂ is indexed in Fm-3m, with a = 5.376 Å, as DFT relaxed it. It started from the Crystallography Open Database's entry 1537763, which PET-MAD relaxed first.", "Sb is indexed in R-3m, with a = 4.328 Å, c = 11.344 Å, as DFT relaxed it. It started from the Crystallography Open Database's entry 9009655, which PET-MAD relaxed first."], "structure_relaxed_by_PET_MAD": {"cell_angstrom": [[7.603, 0.0, 0.0], [0.0, 16.129, 0.0], [0.0, 0.0, 30.563]], "elements": ["Ni", "Ni", "Ni", "Ni", "Ni", "Ni", "Si", "Si", "Si", "Si", "Si", "Si", "Si", "Si", "Si", "Si", "Si", "Si", "Ni", "Ni", "Ni", "Ni", "Ni", "Ni", "Si", "Si", "Si", "Si", "Si", "Si", "Si", "Si", "Si", "Si", "Si", "Si", "Ni", "Ni", "Ni", "Ni", "Ni", "Ni", "Si", "Si", "Si", "Si", "Si", "Si", "Si", "Si", "Si", "Si", "Si", "Si", "Ni", "Ni", "Ni", "Ni", "Ni", "Ni", "Si", "Si", "Si", "Si", "Si", "Si", "Si", "Si", "Si", "Si", "Si", "Si", "Ni", "Ni", "Ni", "Ni", "Ni", "Ni", "Si", "Si", "Si", "Si", "Si", "Si", "Si", "Si", "Si", "Si", "Si", "Si", "Sb", "Sb", "Sb", "Sb", "Sb", "Sb", "Sb", "Sb", "Sb", "Sb", "Sb", "Sb", "Sb", "Sb", "Sb", "Sb", "Sb", "Sb", "Sb", "Sb", "Sb", "Sb", "Sb", "Sb", "Sb", "Sb", "Sb", "Sb", "Sb", "Sb", "Sb", "Sb", "Sb", "Sb", "Sb", "Sb", "Sb", "Sb", "Sb", "Sb", "Sb", "Sb", "Sb", "Sb", "Sb", "Sb", "Sb", "Sb"], "positions_angstrom": [[1.898, 2.687, 5.594], [1.898, 8.063, 5.594], [1.898, 13.44, 5.594], [5.7, 2.687, 5.594], [5.7, 8.063, 5.594], [5.7, 13.44, 5.594], [7.601, 1.258, 5.5], [7.601, 6.635, 5.5], [7.601, 12.011, 5.5], [3.799, 1.258, 5.5], [3.799, 6.635, 5.5], [3.799, 12.011, 5.5], [7.601, 4.116, 5.5], [7.601, 9.492, 5.5], [7.601, 14.868, 5.5], [3.799, 4.116, 5.5], [3.799, 9.492, 5.5], [3.799, 14.868, 5.5], [0.001, 16.128, 7.509], [0.001, 5.376, 7.509], [0.001, 10.752, 7.509], [3.803, 16.128, 7.509], [3.803, 5.376, 7.509], [3.803, 10.752, 7.509], [1.901, 4.031, 7.402], [1.901, 9.407, 7.402], [1.901, 14.783, 7.402], [5.703, 4.031, 7.402], [5.703, 9.407, 7.402], [5.703, 14.783, 7.402], [1.901, 1.345, 7.402], [1.901, 6.721, 7.402], [1.901, 12.097, 7.402], [5.703, 1.345, 7.402], [5.703, 6.721, 7.402], [5.703, 12.097, 7.402], [1.901, 2.688, 9.35], [1.901, 8.064, 9.35], [1.901, 13.44, 9.35], [5.702, 2.688, 9.35], [5.702, 8.064, 9.35], [5.702, 13.44, 9.35], [0.0, 1.344, 9.35], [0.0, 6.72, 9.35], [0.0, 12.096, 9.35], [3.802, 1.344, 9.35], [3.802, 6.72, 9.35], [3.802, 12.096, 9.35], [0.0, 4.032, 9.35], [0.0, 9.408, 9.35], [0.0, 14.785, 9.35], [3.802, 4.032, 9.35], [3.802, 9.408, 9.35], [3.802, 14.785, 9.35], [-0.006, 0.004, 11.196], [-0.009, 5.373, 11.195], [0.003, 10.75, 11.195], [3.796, -0.005, 11.196], [3.804, 5.378, 11.195], [3.792, 10.754, 11.196], [1.901, 4.014, 11.321], [1.899, 9.383, 11.304], [1.899, 14.775, 11.292], [5.7, 4.017, 11.293], [5.704, 9.397, 11.313], [5.699, 14.759, 11.311], [1.898, 1.367, 11.312], [1.902, 6.729, 11.311], [1.899, 12.11, 11.294], [5.7, 1.351, 11.29], [5.701, 6.744, 11.304], [5.702, 12.111, 11.321], [1.901, 2.7, 13.243], [1.912, 8.039, 13.198], [1.898, 13.453, 13.142], [5.7, 2.673, 13.136], [5.715, 8.087, 13.204], [5.702, 13.426, 13.241], [0.014, 1.245, 13.221], [-0.019, 6.635, 13.182], [0.024, 12.013, 13.198], [3.794, 1.275, 13.17], [3.842, 6.623, 13.221], [3.778, 12.008, 13.213], [-0.019, 4.121, 13.208], [0.041, 9.507, 13.216], [-0.011, 14.854, 13.166], [3.824, 4.114, 13.192], [3.782, 9.493, 13.18], [3.819, 14.887, 13.222], [5.726, 17.167, 15.607], [9.524, 15.0, 15.604], [5.762, 21.123, 15.724], [9.5, 19.075, 15.813], [5.694, 25.083, 15.719], [9.491, 23.229, 15.704], [5.701, 29.235, 15.808], [9.57, 27.179, 15.738], [10.87, 17.051, 17.305], [7.069, 15.124, 17.313], [10.845, 21.156, 17.269], [6.985, 19.091, 17.347], [10.824, 25.157, 17.379], [7.023, 23.143, 17.379], [10.792, 29.217, 17.352], [7.047, 27.155, 17.274], [8.476, 17.101, 19.771], [4.675, 15.085, 19.771], [8.476, 21.133, 19.771], [4.675, 19.117, 19.771], [8.476, 25.165, 19.771], [4.675, 23.149, 19.771], [8.476, 29.198, 19.771], [4.675, 27.182, 19.771], [5.942, 17.101, 21.282], [9.744, 15.085, 21.282], [5.942, 21.133, 21.282], [9.744, 19.117, 21.282], [5.942, 25.165, 21.282], [9.744, 23.149, 21.282], [5.942, 29.198, 21.282], [9.744, 27.182, 21.282], [11.011, 17.101, 23.553], [7.209, 15.085, 23.553], [11.011, 21.133, 23.553], [7.209, 19.117, 23.553], [11.011, 25.165, 23.553], [7.209, 23.149, 23.553], [11.011, 29.198, 23.553], [7.209, 27.182, 23.553], [8.476, 17.101, 25.063], [4.675, 15.085, 25.063], [8.476, 21.133, 25.063], [4.675, 19.117, 25.063], [8.476, 25.165, 25.063], [4.675, 23.149, 25.063], [8.476, 29.198, 25.063], [4.675, 27.182, 25.063]]}, "structure_relaxed_by_DFT": {"cell_angstrom": [[7.603, 0.0, 0.0], [0.0, 16.129, 0.0], [0.0, 0.0, 30.563]], "elements": ["Ni", "Ni", "Ni", "Ni", "Ni", "Ni", "Si", "Si", "Si", "Si", "Si", "Si", "Si", "Si", "Si", "Si", "Si", "Si", "Ni", "Ni", "Ni", "Ni", "Ni", "Ni", "Si", "Si", "Si", "Si", "Si", "Si", "Si", "Si", "Si", "Si", "Si", "Si", "Ni", "Ni", "Ni", "Ni", "Ni", "Ni", "Si", "Si", "Si", "Si", "Si", "Si", "Si", "Si", "Si", "Si", "Si", "Si", "Ni", "Ni", "Ni", "Ni", "Ni", "Ni", "Si", "Si", "Si", "Si", "Si", "Si", "Si", "Si", "Si", "Si", "Si", "Si", "Ni", "Ni", "Ni", "Ni", "Ni", "Ni", "Si", "Si", "Si", "Si", "Si", "Si", "Si", "Si", "Si", "Si", "Si", "Si", "Sb", "Sb", "Sb", "Sb", "Sb", "Sb", "Sb", "Sb", "Sb", "Sb", "Sb", "Sb", "Sb", "Sb", "Sb", "Sb", "Sb", "Sb", "Sb", "Sb", "Sb", "Sb", "Sb", "Sb", "Sb", "Sb", "Sb", "Sb", "Sb", "Sb", "Sb", "Sb", "Sb", "Sb", "Sb", "Sb", "Sb", "Sb", "Sb", "Sb", "Sb", "Sb", "Sb", "Sb", "Sb", "Sb", "Sb", "Sb"], "positions_angstrom": [[1.898, 2.687, 5.594], [1.898, 8.063, 5.594], [1.898, 13.44, 5.594], [5.7, 2.687, 5.594], [5.7, 8.063, 5.594], [5.7, 13.44, 5.594], [7.601, 1.258, 5.5], [7.601, 6.635, 5.5], [7.601, 12.011, 5.5], [3.799, 1.258, 5.5], [3.799, 6.635, 5.5], [3.799, 12.011, 5.5], [7.601, 4.116, 5.5], [7.601, 9.492, 5.5], [7.601, 14.868, 5.5], [3.799, 4.116, 5.5], [3.799, 9.492, 5.5], [3.799, 14.868, 5.5], [0.001, 16.128, 7.509], [0.001, 5.376, 7.509], [0.001, 10.752, 7.509], [3.803, 16.128, 7.509], [3.803, 5.376, 7.509], [3.803, 10.752, 7.509], [1.901, 4.031, 7.402], [1.901, 9.407, 7.402], [1.901, 14.783, 7.402], [5.703, 4.031, 7.402], [5.703, 9.407, 7.402], [5.703, 14.783, 7.402], [1.901, 1.345, 7.402], [1.901, 6.721, 7.402], [1.901, 12.097, 7.402], [5.703, 1.345, 7.402], [5.703, 6.721, 7.402], [5.703, 12.097, 7.402], [1.901, 2.688, 9.35], [1.901, 8.064, 9.35], [1.901, 13.44, 9.35], [5.702, 2.688, 9.35], [5.702, 8.064, 9.35], [5.702, 13.44, 9.35], [0.0, 1.344, 9.35], [0.0, 6.72, 9.35], [0.0, 12.096, 9.35], [3.802, 1.344, 9.35], [3.802, 6.72, 9.35], [3.802, 12.096, 9.35], [0.0, 4.032, 9.35], [0.0, 9.408, 9.35], [0.0, 14.785, 9.35], [3.802, 4.032, 9.35], [3.802, 9.408, 9.35], [3.802, 14.785, 9.35], [0.002, 0.005, 11.195], [-0.012, 5.377, 11.199], [0.014, 10.747, 11.19], [3.805, -0.005, 11.195], [3.814, 5.383, 11.19], [3.79, 10.752, 11.2], [1.902, 4.028, 11.29], [1.897, 9.386, 11.292], [1.902, 14.779, 11.28], [5.697, 4.02, 11.278], [5.704, 9.407, 11.295], [5.701, 14.769, 11.285], [1.9, 1.359, 11.283], [1.902, 6.723, 11.294], [1.896, 12.11, 11.279], [5.702, 1.351, 11.278], [5.698, 6.744, 11.293], [5.704, 12.101, 11.292], [1.888, 2.704, 13.18], [1.895, 8.027, 13.174], [1.883, 13.46, 13.127], [5.681, 2.672, 13.123], [5.697, 8.104, 13.178], [5.692, 13.422, 13.182], [0.008, 1.264, 13.183], [-0.049, 6.641, 13.168], [0.01, 12.021, 13.166], [3.765, 1.278, 13.15], [3.832, 6.634, 13.184], [3.768, 12.027, 13.172], [-0.032, 4.101, 13.172], [0.031, 9.496, 13.184], [-0.038, 14.853, 13.152], [3.806, 4.106, 13.164], [3.753, 9.489, 13.172], [3.814, 14.867, 13.187], [5.681, 17.154, 15.424], [9.48, 15.022, 15.448], [5.71, 21.135, 15.449], [9.451, 19.067, 15.71], [5.653, 25.064, 15.645], [9.452, 23.254, 15.628], [5.657, 29.258, 15.709], [9.518, 27.181, 15.464], [10.826, 17.053, 17.164], [7.025, 15.136, 17.183], [10.804, 21.164, 17.079], [6.916, 19.134, 17.136], [10.777, 25.225, 17.24], [6.979, 23.086, 17.241], [10.73, 29.176, 17.153], [7.005, 27.157, 17.081], [8.493, 17.1, 19.59], [4.691, 15.084, 19.59], [8.493, 21.132, 19.59], [4.691, 19.116, 19.59], [8.493, 25.165, 19.59], [4.691, 23.149, 19.59], [8.493, 29.197, 19.59], [4.691, 27.181, 19.59], [5.958, 17.1, 21.1], [9.76, 15.084, 21.1], [5.958, 21.132, 21.1], [9.76, 19.116, 21.1], [5.958, 25.165, 21.1], [9.76, 23.149, 21.1], [5.958, 29.197, 21.1], [9.76, 27.181, 21.1], [11.027, 17.1, 23.372], [7.226, 15.084, 23.372], [11.027, 21.133, 23.372], [7.226, 19.116, 23.372], [11.027, 25.165, 23.372], [7.226, 23.149, 23.372], [11.027, 29.197, 23.372], [7.226, 27.181, 23.372], [8.493, 17.1, 24.882], [4.691, 15.084, 24.882], [8.493, 21.132, 24.882], [4.691, 19.116, 24.882], [8.493, 25.165, 24.882], [4.691, 23.149, 24.882], [8.493, 29.197, 24.882], [4.691, 27.181, 24.882]]}, "work_of_adhesion_is_capped": "The calculated work to part is larger than the metal's own work of cohesion, so the work of adhesion is the latter. The work to part is the interface's, and a margin of under about 0.1 J/m² doesn't settle which would break first.", "run_times": ["search of a film's placings with PET-MAD (138 atoms): 83 s on 16 vCPUs (AMD EPYC).", "r²SCAN+rVV10 relaxation of a slab, 5 runs (48 to 138 atoms): 40 to 366 s each on 16 vCPUs (AMD EPYC, Intel Xeon)."]}